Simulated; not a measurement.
{"formula": "CaIn2Se4", "space_group": "Cmcm", "property": "Bader charges", "method": {"name": "r²SCAN+rVV10, with Bader's analysis of the density", "program": "our DFT code", "known_error": "In our tests on over 100 crystals, our DFT code's and VASP's mean charges of an element differed by 0.01 e in the median, and by about 0.3 e at most, in perchlorates, where our DFT code's match a calculation with all the electrons."}, "notes": ["A Bader charge is not an oxidation state: in a salt it's usually smaller, and in an alloy it also counts how the atoms share the space.", "Our own script averages the atoms' charges, and gives any maximum of the density on a bond between two like atoms of a non-metal or metalloid to those atoms."], "caution": "The crystal's structure or ground state is in some doubt; see the notes after the results.", "structure": {"cell": {"a": 4.023, "b": 13.248, "c": 12.947}, "sites": [["Ca", "4c", 0, 0.1056, 0.25], ["In", "8f", 0, 0.3616, 0.0682], ["Se", "4a", 0, 0, 0], ["Se", "4c", 0, 0.4504, 0.25], ["Se", "8f", 0, 0.2783, 0.6175]], "relaxed_in": "r²SCAN+rVV10", "starting_structure": "a calculated one from the Alexandria database"}, "values": {"mean_charges_e": {"Ca": 1.51, "In": 1.25, "Se": -1.0}, "mean_basin_volumes_Å3": {"Ca": 14.1, "In": 16.9, "Se": 31.2}}, "ground_state": {"method": "r²SCAN+rVV10", "program": "our DFT code", "energy_above_hull_meV_per_atom": 34, "magnetic_order": "none"}, "notes_on_the_results": {"notes": ["The remaining notes are on the crystal's structure and ground state.", "Another structure of this formula, one built by analogy with a form of CaAl₂Se₄, in space group Cccm, lies 10 meV per atom below the crystal.", "At its size, the gap in r²SCAN+rVV10 is typically 20 to 40% too narrow, by our tests, and can be under half the real one."]}, "run_times": {"this_property": ["Our DFT code, r²SCAN+rVV10 single point with Bader charges (14 atoms, 108 k-points): 34 s on 4 vCPUs (AMD EPYC)."]}}